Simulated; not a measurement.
{"material": "YAg on ZnO(10-10)", "family": "contacts to zinc oxide and gallium oxide", "design": {"semiconductor": "ZnO", "face": "(10-10)", "contact": "YAg"}, "name": "YAg on ZnO(10-10)", "semiconductor": "ZnO", "semiconductor_face": "(10-10)", "contact": "YAg", "contact_structure": "relaxed from COD 1509564", "contact_space_group": "Pm-3m", "spin": "none, so any magnetic order is left out", "terminating_element": null, "segregated_element": null, "method": "Periodic cells of alternating semiconductor and contact, each with two interfaces and its own orientation of the contact, which takes the strain. The learned potential PET-MAD chose each cell's endings and arrangement. Our DFT code then relaxed all but the semiconductor's middle in r²SCAN (PAW, 480 eV). A barrier joins r²SCAN's Fermi level to the bulk's HSE06 band edges through the electrostatic potential in that middle, with spin–orbit coupling in the valence edge. It and the interface energy are means of the cell's two interfaces. The interface energy is against the bulk semiconductor and the strained contact, whose strain energy is the learned potential's, at the chemical potentials given, which are in the middle of any range that is left free, and against the pure element for any added atoms. That with no reservoir has each cell at the potentials that favour it least, of those that the two crystals allow. A relaxation has settled once its forces are under 0.12 eV/Å and the next step promises under 0.03 eV, or once they are under 0.35 eV/Å and two steps have gained under 0.03 eV.", "check_against_measurements": {"summary": "This method failed its comparison with measurements on such contacts. Against published electron barriers of 28 contacts on ZnO and β-Ga₂O₃, it was 0.57 eV off (root mean square), and 0.28 eV too low on average. The difference between two contacts was 0.75 eV off, which is worse than the 0.25 eV of predicting none, as it makes barriers vary with the metal far more than measured ones do. Compounds and interface energies are unchecked. That comparison came before the search was made to favour stoichiometric faces, and a rerun of most of its cases was still worse than predicting none. The calculated gaps of ZnO and β-Ga₂O₃ are only 2.50 and 4.19 eV, against a measured 3.35 (as quoted in Allen's thesis, University of Canterbury, 2008) and 4.88 (as quoted by Mock et al., Physical Review B 96, 245205, 2017), so hole barriers are probably too low. So these values are this method's, and aren't known to be a real contact's.", "properties": {}}, "notes": ["every interface is clean and at 0 K; the search lets the outer 3 to 4 Å of each crystal mix, which for a reactive metal can take up most or all of the contact, as that may be only 11 Å thick", "the search is short and can miss the lowest arrangement, and the barriers have no image lowering or band bending", "the k-mesh is shifted to leave out the zone's centre, so states at a band's very edge aren't sampled; a negative barrier means that the Fermi level lies in the band, and its size is rough", "VASP supplied the band edges' small steps from the k-mesh to the true extrema, and the spin–orbit shift", "in choosing the cells, any more or less O than a stoichiometric face has was priced at whichever end of the semiconductor's range of chemical potentials favours it least"], "caution": "Some of these results are doubtful; see the notes after them.", "electron_barrier_eV": -0.12, "hole_barrier_eV": 2.62, "hse06_band_gap_eV": 2.5, "interface_energy_J_per_m2": -4.64, "interface_energy_with_no_reservoir_J_per_m2": -3.02, "values_are": "means over the cells", "cells_without_a_result": 0, "barrier_standard_error_eV": 0.27, "barrier_standard_error_is": "from the 0.27 eV by which such a contact's cells usually scatter", "chemical_potentials_against_the_elements_eV": {"Zn": -1.64, "O": -1.64, "Y": -0.34, "Ag": -0.34}, "cells": [{"contact_face": "(100)", "contact_strains_percent": [2.0, -5.2], "area_angstrom2": 50.8, "formula": "Ag12O53Y18Zn48", "electron_barrier_eV": -0.12, "hole_barrier_eV": 2.62, "interface_energy_J_per_m2": -4.64, "rough_electron_barriers_at_the_semiconductors_upper_and_lower_faces_from_the_field_in_its_middle_eV": [-0.03, -0.22], "k_mesh": [6, 4, 1], "largest_force_eV_per_angstrom": 0.076, "relaxation_settled": true, "thickest_mixed_layer_angstrom": 6.6, "contact_atoms": 30, "contact_atoms_over_3.6_angstrom_from_the_semiconductors": 7, "structure_from_the_learned_potential": {"lattice_angstrom": [[0.0, 5.226, 0.0], [-9.716, 0.0, 0.0], [0.051, 0.308, 38.047]], "species": ["Zn", "Ag", "Ag", "Ag", "Ag", "Zn", "Zn", "Zn", "Y", "O", "Y", "O", "Y", "Y", "O", "O", "Zn", "O", "O", "Zn", "O", "Zn", "Y", "O", "O", "O", "Zn", "Zn", "O", "Zn", "O", "Zn", "Zn", "O", "O", "O", "O", "Zn", "Zn", "Zn", "Zn", "O", "Zn", "O", "Zn", "O", "Zn", "O", "Zn", "O", "Zn", "O", "Zn", "O", "Zn", "O", "Zn", "O", "Zn", "O", "Zn", "O", "Zn", "O", "Zn", "O", "Zn", "O", "Zn", "O", "Zn", "O", "Zn", "O", "Zn", "O", "Zn", "O", "Zn", "O", "Zn", "O", "Zn", "O", "Zn", "O", "Zn", "O", "Zn", "O", "Zn", "O", "Zn", "O", "O", "Zn", "O", "Zn", "O", "Zn", "Y", "Zn", "O", "Zn", "Zn", "O", "O", "O", "O", "Y", "O", "O", "Y", "Y", "Y", "Ag", "Ag", "Ag", "Ag", "Y", "Y", "Y", "Y", "Ag", "Ag", "Ag", "Ag", "Y", "Y", "Y", "Y"], "cartesian_positions_angstrom": [[-4.916, 0.339, -16.512], [-9.72, 0.482, -16.298], [-2.554, 1.931, -16.119], [-7.298, 2.298, -16.186], [-2.414, 4.472, -15.459], [-4.979, 3.321, -15.234], [-9.547, 3.325, -15.102], [-7.395, 4.98, -14.976], [-4.483, 0.769, -13.643], [-5.072, 2.788, -13.227], [-0.537, 0.63, -13.148], [-2.546, 1.417, -13.009], [-7.2, 2.934, -12.635], [-3.068, 3.209, -11.866], [-8.806, 1.605, -11.821], [-1.172, 4.442, -11.645], [-4.961, 0.102, -10.621], [-7.591, 3.712, -10.662], [-4.645, 3.222, -10.309], [-7.987, 0.415, -10.467], [-1.893, 2.332, -10.248], [-1.741, 0.384, -10.137], [-9.656, 3.13, -9.91], [-6.442, 0.842, -9.389], [-9.645, 0.193, -9.359], [-3.455, 0.384, -9.242], [-6.293, 2.808, -9.39], [-3.468, 2.36, -9.011], [-9.704, 3.145, -7.634], [-6.474, 0.081, -7.538], [-6.484, 3.314, -7.525], [-3.285, 5.126, -7.351], [-9.688, 5.173, -7.404], [-3.243, 3.164, -7.314], [-1.61, 0.568, -6.552], [-4.898, 0.639, -6.515], [-8.085, 0.635, -6.55], [-8.099, 2.619, -6.581], [-1.541, 2.551, -6.534], [-4.945, 2.61, -6.463], [-4.864, 0.011, -4.637], [-4.866, 3.264, -4.643], [-1.619, -0.014, -4.64], [-1.606, 3.231, -4.698], [-8.091, 0.004, -4.658], [-8.1, 3.243, -4.721], [-6.478, 2.62, -3.74], [-6.478, 0.64, -3.74], [-3.239, 2.62, -3.74], [-3.239, 0.64, -3.74], [0.0, 2.62, -3.74], [0.0, 0.64, -3.74], [-3.239, 0.008, -1.87], [-3.239, 3.253, -1.87], [0.0, 0.008, -1.87], [0.0, 3.253, -1.87], [-6.478, 0.008, -1.87], [-6.478, 3.253, -1.87], [-4.858, 2.62, -0.935], [-4.858, 0.64, -0.935], [-1.619, 2.62, -0.935], [-1.619, 0.64, -0.935], [-8.097, 2.62, -0.935], [-8.097, 0.64, -0.935], [-1.619, 0.008, 0.935], [-1.619, 3.253, 0.935], [-8.097, 0.008, 0.935], [-8.097, 3.253, 0.935], [-4.858, 0.008, 0.935], [-4.858, 3.253, 0.935], [-3.239, 2.62, 1.87], [-3.239, 0.64, 1.87], [0.0, 2.62, 1.87], [0.0, 0.64, 1.87], [-6.478, 2.62, 1.87], [-6.478, 0.64, 1.87], [0.0, 0.008, 3.74], [0.0, 3.253, 3.74], [-6.478, 0.008, 3.74], [-6.478, 3.253, 3.74], [-3.239, 0.008, 3.74], [-3.239, 3.253, 3.74], [-1.616, 2.619, 4.649], [-1.626, 0.638, 4.708], [-8.1, 2.62, 4.686], [-8.081, 0.627, 4.728], [-4.86, 2.627, 4.63], [-4.858, 0.658, 4.615], [-4.874, 5.183, 6.384], [-1.638, 3.278, 6.518], [-7.986, 5.224, 6.593], [-4.907, 3.227, 6.505], [-1.676, 0.047, 6.589], [-8.109, 3.224, 6.6], [-9.682, 0.597, 7.446], [-0.057, 2.652, 7.475], [-3.348, 0.661, 7.499], [-3.27, 2.759, 7.494], [-6.328, 0.61, 7.593], [-6.486, 2.651, 7.601], [-4.734, 0.673, 9.231], [-9.448, 0.636, 9.339], [-0.465, 2.436, 9.508], [-2.544, 3.096, 9.71], [-6.904, 3.437, 9.796], [-8.422, 4.662, 10.372], [-5.681, 4.8, 10.948], [-3.695, 1.651, 11.021], [-2.047, 3.923, 11.44], [-9.668, 3.19, 11.512], [-7.073, 2.54, 11.698], [-0.086, 1.074, 12.042], [-7.455, 0.493, 12.068], [-4.908, 3.12, 12.11], [-2.219, 0.628, 12.278], [-7.359, 3.295, 14.315], [-4.826, 0.392, 14.301], [-9.641, 0.089, 14.368], [-2.45, 3.208, 14.412], [-2.423, 0.48, 16.09], [-9.694, 3.043, 16.201], [-7.263, 0.459, 16.111], [-4.889, 3.085, 16.083], [-2.447, 2.974, 17.965], [-9.668, 0.573, 18.026], [-7.281, 2.902, 18.104], [-4.88, 0.586, 17.982], [-2.408, 0.397, 19.682], [-9.754, 3.105, 19.927], [-7.295, 0.346, 19.848], [-4.827, 3.083, 19.902]]}, "structure_relaxed_in_r2scan": {"lattice_angstrom": [[0.0, 5.226, 0.0], [-9.716, 0.0, 0.0], [0.065, 0.305, 38.061]], "species": ["Zn", "Ag", "Ag", "Ag", "Ag", "Zn", "Zn", "Zn", "Y", "O", "Y", "O", "Y", "Y", "O", "O", "Zn", "O", "O", "Zn", "O", "Zn", "Y", "O", "O", "O", "Zn", "Zn", "O", "Zn", "O", "Zn", "Zn", "O", "O", "O", "O", "Zn", "Zn", "Zn", "Zn", "O", "Zn", "O", "Zn", "O", "Zn", "O", "Zn", "O", "Zn", "O", "Zn", "O", "Zn", "O", "Zn", "O", "Zn", "O", "Zn", "O", "Zn", "O", "Zn", "O", "Zn", "O", "Zn", "O", "Zn", "O", "Zn", "O", "Zn", "O", "Zn", "O", "Zn", "O", "Zn", "O", "Zn", "O", "Zn", "O", "Zn", "O", "Zn", "O", "Zn", "O", "Zn", "O", "O", "Zn", "O", "Zn", "O", "Zn", "Y", "Zn", "O", "Zn", "Zn", "O", "O", "O", "O", "Y", "O", "O", "Y", "Y", "Y", "Ag", "Ag", "Ag", "Ag", "Y", "Y", "Y", "Y", "Ag", "Ag", "Ag", "Ag", "Y", "Y", "Y", "Y"], "cartesian_positions_angstrom": [[-4.927, 0.338, -16.542], [-9.715, 0.483, -16.334], [-2.586, 1.924, -16.157], [-7.31, 2.236, -16.128], [-2.396, 4.459, -15.475], [-5.01, 3.353, -15.247], [-9.566, 3.342, -15.109], [-7.366, 4.931, -15.023], [-4.453, 0.785, -13.646], [-5.047, 2.787, -13.23], [-0.558, 0.646, -13.163], [-2.556, 1.418, -12.952], [-7.167, 2.919, -12.626], [-3.082, 3.235, -11.87], [-8.811, 1.608, -11.829], [-1.166, 4.46, -11.642], [-4.963, 0.123, -10.62], [-7.594, 3.701, -10.657], [-4.646, 3.264, -10.291], [-7.971, 0.416, -10.489], [-1.901, 2.358, -10.245], [-1.735, 0.418, -10.155], [-9.666, 3.153, -9.945], [-6.45, 0.851, -9.374], [-9.638, 0.21, -9.373], [-3.443, 0.405, -9.238], [-6.291, 2.817, -9.389], [-3.469, 2.376, -9.014], [-9.703, 3.15, -7.65], [-6.476, 0.088, -7.548], [-6.478, 3.322, -7.511], [-3.284, 5.129, -7.366], [-9.685, 5.183, -7.433], [-3.243, 3.169, -7.3], [-1.604, 0.572, -6.551], [-4.898, 0.642, -6.509], [-8.088, 0.642, -6.545], [-8.105, 2.624, -6.594], [-1.533, 2.554, -6.544], [-4.941, 2.611, -6.465], [-4.865, 0.011, -4.646], [-4.866, 3.265, -4.636], [-1.618, -0.012, -4.654], [-1.606, 3.232, -4.692], [-8.091, 0.005, -4.671], [-8.1, 3.244, -4.717], [-6.478, 2.62, -3.74], [-6.478, 0.64, -3.74], [-3.239, 2.62, -3.74], [-3.239, 0.64, -3.74], [0.0, 2.62, -3.74], [0.0, 0.64, -3.74], [-3.239, 0.008, -1.87], [-3.239, 3.253, -1.87], [0.0, 0.008, -1.87], [0.0, 3.253, -1.87], [-6.478, 0.008, -1.87], [-6.478, 3.253, -1.87], [-4.858, 2.62, -0.935], [-4.858, 0.64, -0.935], [-1.619, 2.62, -0.935], [-1.619, 0.64, -0.935], [-8.097, 2.62, -0.935], [-8.097, 0.64, -0.935], [-1.619, 0.008, 0.935], [-1.619, 3.253, 0.935], [-8.097, 0.008, 0.935], [-8.097, 3.253, 0.935], [-4.858, 0.008, 0.935], [-4.858, 3.253, 0.935], [-3.239, 2.62, 1.87], [-3.239, 0.64, 1.87], [0.0, 2.62, 1.87], [0.0, 0.64, 1.87], [-6.478, 2.62, 1.87], [-6.478, 0.64, 1.87], [0.0, 0.008, 3.74], [0.0, 3.253, 3.74], [-6.478, 0.008, 3.74], [-6.478, 3.253, 3.74], [-3.239, 0.008, 3.74], [-3.239, 3.253, 3.74], [-1.619, 2.618, 4.665], [-1.625, 0.637, 4.704], [-8.098, 2.617, 4.701], [-8.079, 0.625, 4.724], [-4.86, 2.625, 4.648], [-4.858, 0.659, 4.608], [-4.864, 5.196, 6.389], [-1.641, 3.288, 6.517], [-7.982, 5.221, 6.611], [-4.909, 3.239, 6.505], [-1.678, 0.052, 6.607], [-8.119, 3.227, 6.598], [-9.677, 0.597, 7.45], [-0.067, 2.657, 7.488], [-3.343, 0.692, 7.489], [-3.276, 2.785, 7.523], [-6.322, 0.617, 7.575], [-6.497, 2.652, 7.618], [-4.729, 0.648, 9.239], [-9.448, 0.646, 9.354], [-0.471, 2.436, 9.481], [-2.566, 3.095, 9.756], [-6.872, 3.46, 9.818], [-8.403, 4.679, 10.359], [-5.667, 4.811, 10.964], [-3.67, 1.644, 11.0], [-2.028, 3.933, 11.448], [-9.654, 3.195, 11.474], [-7.094, 2.549, 11.693], [-0.075, 1.084, 12.03], [-7.472, 0.506, 12.105], [-4.907, 3.111, 12.129], [-2.207, 0.641, 12.316], [-7.357, 3.273, 14.309], [-4.822, 0.418, 14.3], [-9.631, 0.073, 14.389], [-2.519, 3.189, 14.408], [-2.435, 0.476, 16.071], [-9.712, 3.022, 16.16], [-7.269, 0.442, 16.097], [-4.902, 3.068, 16.06], [-2.465, 3.002, 17.924], [-9.66, 0.529, 17.982], [-7.303, 2.906, 18.079], [-4.879, 0.552, 17.928], [-2.406, 0.414, 19.632], [-9.771, 3.086, 19.906], [-7.292, 0.356, 19.784], [-4.824, 3.066, 19.897]]}}], "notes_on_the_results": {"notes": ["in cell 1 one or more of the contact's atoms have at least four O neighbours, as in their oxide, which the mixed layer's thickness can miss; the barrier is that of this reacted interface", "in cell 1 the two interfaces together hold much more O than the semiconductor's formula gives, as the search could add and remove atoms; a real contact with less O to draw on could have another barrier", "at electron barriers under 0.37 eV the Fermi level is inside r²SCAN's own conduction band, whose electrons may hold the barrier up", "in its cell the two crystals have mixed, so the interface isn't abrupt: the barrier there is that of the mixed layer found, and not of the contact's own crystal and face, and the interface energy includes the heat of that reaction, as far as this thin cell and short search let it go", "the search could add or remove atoms at the chemical potentials given, as if from a reservoir, and the interface energy includes what that gained; had the two crystals been their only source, with pure elements left over, the same cells would give −3.02 J/m², or less if those elements reacted in turn"]}, "run_times": ["structure search with the learned potential PET-MAD (131 atoms): 553 s on 16 vCPUs (AMD EPYC).", "r²SCAN relaxation in our DFT code (131 atoms): 207 s on 16 vCPUs (Intel Xeon).", "r²SCAN single point in our DFT code (131 atoms): 738 s on 16 vCPUs (Intel Xeon)."]}